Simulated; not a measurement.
{"material": "amorphous SiO₂/largely crystalline HfO₂ with an oxide layer of 75% Mg and 25% W", "family": "dipole layers between amorphous silica and largely crystalline hafnia", "design": {"dopant": "Mg", "codopant": "W", "share": 25}, "added_cations_1e14_per_cm2": {"Mg": 5.44, "W": 1.81}, "method": "Learned potentials made this structure. NEP89 quenched the two films, and PET-MAD relaxed them, and then, with every mass set to 25 u, melted the middle of the stack at 5000 K, held it at 3200 K for 4.5 ps, cooled it to 1400 K in 9 ps and then to 100 K, and relaxed it. r²SCAN at 500 eV (PAW, Γ point, dipole correction) then relaxed it for up to 12 steps, towards 0.12 eV/Å. Atoms tagged 0 stayed where the potentials put them, and those tagged 2 moved as one body. The undoped stacks' and crystalline oxides' values were calculated beforehand in the DFT code, with the same PAW files. A threshold shift is the vacuum step of a blank, which is the same stack with a layer of HfO₂, less this stack's.", "check_against_measurements": "This method missed its check: for six elements, differences between mean shifts were 0.32 V off, where 0.25 was allowed and predicting no change gives 0.44. That supports a large change's direction, and not its size. The other quantities are unchecked. No measured shift was compared for W.", "limits": "There is no silicon channel, gate metal or fixed charge, and the layer was put at the interface by hand. The potentials have no explicit long-range electrostatics. PET-MAD's energies favour large dipoles more than r²SCAN's do, so it probably exaggerates differences between layers. The slab's free faces can set its gap. The melt's height is fixed by an assumed volume for each oxide, which the added thickness mostly repeats.", "note": "This is one small glass. Its step scatters from glass to glass by 0.6 to 1.2 V, depending on the layer, so only the mean of many is a prediction. A state's shares are as the DFT code divides it among the atoms, and another division would give other shares.", "zero_of_the_shifts": "The blank only adds HfO₂ to HfO₂, which should shift nothing, yet its vacuum step lies 0.26 ± 0.05 V from that of the stack with no layer, for an unknown cause. So the zero of these shifts is unsure by about that much, and those from the blank were mostly more negative than the measured ones. This layer's mean shift is negative from the blank and positive from the stack with no layer, so the calculation doesn't show which way it moves a threshold.", "threshold_shift_of_all_cells_V": {"mean": -0.252, "standard_error": 0.067, "cells": 127, "mean_from_the_stack_with_no_layer": 0.016}, "r2SCAN": {"vacuum_step_hafnia_less_silica_eV": -1.676, "slab_gap_eV": 3.181, "highest_filled_state_shares": {"O": 0.95, "Si": 0.03, "Hf": 0.01, "Mg": 0.01, "W": 0.0}, "lowest_empty_state_shares": {"O": 0.42, "Si": 0.01, "Hf": 0.04, "Mg": 0.0, "W": 0.53}, "threshold_shift_V": 0.531, "largest_force_left_eV_per_angstrom": 0.037, "dopants": {"Mg": {"effective_coordination_number": 3.94, "oxygen_bond_angstrom": 1.994, "share_of_its_oxygens_on_Si": 0.65, "share_of_its_oxygens_on_Hf": 0.35}, "W": {"effective_coordination_number": 3.88, "oxygen_bond_angstrom": 1.779, "share_of_its_oxygens_on_Si": 0.12, "share_of_its_oxygens_on_Hf": 0.62}}, "Si_O_Si_bridges": 41, "oxygens_on_one_Si": 14, "O_O_bonds": 0}, "structure_from_the_learned_potentials": {"cell_angstrom": [10.5, 10.5, 29.0], "elements": "O O O O O O O O O Si O O Si Si O Si Si Si O O O O O O O Si O O O O O Si O O O O O O O O O O Si Si Si O Si O O O Si O O O Si Si O O Si Si Si O Si O Si Si O O Si O Si Si O Hf O O Hf Hf Hf O O Hf Hf O O O O Hf O O O O Hf Hf Hf Hf Hf O O O O Hf Hf O O O Hf O Hf O O O Hf Hf O O Hf O O Hf O Hf O O O Hf Hf O O O O O O Hf O O O O O O O O O O Mg O W O Mg O O W Mg O Mg O O O O O Mg Mg O O", "tags": "01101110110101000101001000100111001000011100110111111101000100000100111121112212122111121122111111222112222212221121222222121221111122122212111111111111111111111111", "positions_angstrom": [[2.528, 2.356, 7.949], [2.339, 6.188, 10.974], [8.114, 1.911, 9.151], [9.384, 2.866, 5.676], [0.651, 0.71, 13.126], [2.061, 4.228, 13.414], [6.171, 4.222, 14.503], [5.701, 1.542, 8.334], [1.384, 2.525, 10.317], [1.696, 7.472, 10.191], [9.777, 0.232, 5.946], [0.075, 7.452, 10.484], [1.121, 2.605, 8.723], [6.051, 3.76, 12.931], [4.651, 5.591, 5.406], [5.046, 5.304, 8.56], [5.757, 1.38, 6.721], [8.853, 0.398, 9.438], [10.267, 6.33, 7.761], [5.66, 2.149, 13.163], [6.161, 8.542, 8.064], [0.676, 4.146, 8.566], [1.768, 1.928, 15.107], [8.3, 8.687, 6.394], [2.06, 7.514, 8.547], [2.782, 2.344, 6.33], [4.089, 8.252, 12.357], [6.246, 7.569, 5.621], [6.214, 5.723, 7.529], [7.558, 10.106, 9.996], [2.127, 9.007, 10.812], [8.902, 4.698, 11.623], [2.756, 3.814, 5.642], [6.211, 10.37, 6.247], [6.104, 1.868, 10.795], [10.495, 1.789, 7.881], [9.468, 9.701, 8.4], [2.093, 6.323, 6.237], [4.251, 1.66, 6.108], [4.467, 9.139, 9.853], [9.948, 0.518, 10.614], [6.601, 7.916, 10.743], [6.706, 8.83, 6.567], [8.045, 3.649, 6.262], [3.71, 9.36, 11.272], [4.078, 0.388, 11.704], [3.29, 5.213, 6.225], [8.772, 8.732, 11.94], [7.531, 3.991, 12.137], [4.85, 6.572, 9.523], [1.333, 8.643, 16.406], [5.841, 3.966, 9.235], [6.516, 10.184, 12.339], [9.077, 6.137, 12.39], [1.117, 7.121, 7.276], [5.565, 1.004, 12.027], [1.428, 1.684, 5.681], [7.371, 4.934, 5.434], [9.78, 4.975, 8.528], [1.546, 0.359, 14.433], [6.162, 5.963, 5.923], [6.855, 2.518, 6.286], [9.676, 9.382, 6.829], [8.59, 4.231, 7.702], [10.389, 1.69, 6.25], [5.578, 8.046, 9.479], [3.717, 4.89, 7.755], [0.492, 8.458, 6.584], [7.37, 9.231, 11.321], [9.093, 5.063, 10.013], [6.511, 2.444, 9.374], [9.868, 7.489, 12.016], [3.508, 9.127, 23.594], [3.336, 4.471, 18.273], [6.822, 2.668, 19.076], [2.433, 0.608, 17.684], [1.759, 2.727, 23.164], [1.76, 7.976, 23.161], [0.093, 4.655, 18.042], [7.011, 6.686, 23.53], [3.493, 0.238, 19.978], [3.508, 5.312, 22.063], [5.26, 7.975, 23.162], [0.045, 0.817, 19.783], [8.452, 8.338, 17.662], [3.358, 4.231, 16.059], [7.027, 5.601, 19.889], [0.013, 0.062, 22.063], [0.756, 10.017, 15.641], [5.193, 5.346, 17.722], [0.007, 3.877, 23.587], [5.258, 9.442, 21.774], [1.932, 1.493, 19.296], [6.803, 9.476, 18.199], [5.274, 6.839, 19.407], [8.869, 7.249, 16.085], [5.282, 1.533, 19.516], [6.939, 8.113, 19.733], [0.01, 6.688, 23.53], [3.511, 1.437, 23.536], [1.76, 4.191, 21.772], [5.427, 5.654, 15.566], [3.526, 9.441, 18.04], [8.762, 9.446, 21.77], [1.762, 1.464, 21.582], [8.763, 6.717, 21.576], [8.759, 2.725, 23.157], [0.01, 9.129, 23.588], [8.705, 1.549, 19.373], [7.007, 3.875, 23.583], [5.256, 1.463, 21.576], [7.011, 1.436, 23.527], [8.708, 7.086, 19.494], [1.53, 7.268, 19.536], [5.259, 6.714, 21.578], [8.544, 0.495, 17.613], [5.258, 2.726, 23.157], [8.759, 4.194, 21.769], [8.765, 1.466, 21.574], [0.009, 5.311, 22.062], [1.762, 6.713, 21.578], [7.01, 0.059, 22.061], [6.695, 10.066, 15.999], [3.51, 3.878, 23.589], [0.393, 7.382, 16.051], [7.008, 5.311, 22.061], [3.51, 0.06, 22.067], [10.467, 5.577, 19.865], [3.777, 2.792, 19.264], [7.072, 0.241, 19.892], [1.826, 5.862, 18.057], [9.24, 3.275, 18.544], [1.762, 9.44, 21.77], [8.761, 7.978, 23.158], [5.195, 0.248, 18.004], [3.509, 6.686, 23.533], [0.01, 1.436, 23.533], [5.257, 4.192, 21.767], [10.292, 8.143, 19.888], [7.01, 9.127, 23.587], [8.849, 5.797, 17.709], [3.682, 5.486, 19.941], [8.517, 1.326, 14.71], [7.104, 6.631, 15.532], [0.467, 9.749, 11.843], [8.889, 8.953, 14.972], [8.388, 10.497, 15.777], [4.243, 6.588, 14.387], [7.465, 4.36, 18.476], [2.96, 8.547, 16.181], [0.499, 8.076, 12.94], [1.918, 3.71, 15.08], [4.027, 6.272, 12.332], [3.466, 8.023, 19.549], [3.696, 8.485, 14.307], [5.294, 8.175, 17.804], [10.205, 3.816, 11.983], [0.481, 4.391, 15.883], [2.915, 10.205, 14.078], [1.448, 8.74, 18.049], [1.551, 4.353, 11.318], [0.086, 1.954, 11.716], [1.54, 3.278, 18.325], [4.924, 4.599, 12.189]]}, "structure_after_r2SCAN": {"cell_angstrom": [10.5, 10.5, 29.0], "elements": "O O O O O O O O O Si O O Si Si O Si Si Si O O O O O O O Si O O O O O Si O O O O O O O O O O Si Si Si O Si O O O Si O O O Si Si O O Si Si Si O Si O Si Si O O Si O Si Si O Hf O O Hf Hf Hf O O Hf Hf O O O O Hf O O O O Hf Hf Hf Hf Hf O O O O Hf Hf O O O Hf O Hf O O O Hf Hf O O Hf O O Hf O Hf O O O Hf Hf O O O O O O Hf O O O O O O O O O O Mg O W O Mg O O W Mg O Mg O O O O O Mg Mg O O", "tags": "01101110110101000101001000100111001000011100110111111101000100000100111121112212122111121122111111222112222212221121222222121221111122122212111111111111111111111111", "positions_angstrom": [[2.528, 2.356, 7.949], [2.306, 6.269, 10.943], [8.118, 1.929, 9.087], [9.384, 2.866, 5.676], [0.681, 0.832, 13.013], [2.17, 4.446, 13.221], [6.203, 4.338, 14.411], [5.701, 1.542, 8.334], [1.369, 2.544, 10.316], [1.657, 7.539, 10.162], [9.777, 0.232, 5.946], [0.033, 7.511, 10.427], [1.121, 2.605, 8.723], [6.038, 3.843, 12.852], [4.651, 5.591, 5.406], [5.046, 5.304, 8.56], [5.757, 1.38, 6.721], [8.831, 0.417, 9.402], [10.267, 6.33, 7.761], [5.585, 2.246, 13.107], [6.161, 8.542, 8.064], [0.676, 4.146, 8.566], [1.806, 2.173, 14.916], [8.3, 8.687, 6.394], [2.06, 7.514, 8.547], [2.782, 2.344, 6.33], [4.035, 8.373, 12.216], [6.246, 7.569, 5.621], [6.214, 5.723, 7.529], [7.519, 10.146, 9.949], [2.062, 9.104, 10.724], [8.898, 4.763, 11.608], [2.756, 3.814, 5.642], [6.211, 10.37, 6.247], [6.181, 1.934, 10.786], [10.495, 1.789, 7.881], [9.468, 9.701, 8.4], [2.093, 6.323, 6.237], [4.251, 1.66, 6.108], [4.383, 9.17, 9.713], [9.901, 0.568, 10.591], [6.503, 7.993, 10.745], [6.706, 8.83, 6.567], [8.045, 3.649, 6.262], [3.656, 9.47, 11.126], [4.068, 0.494, 11.529], [3.29, 5.213, 6.225], [8.708, 8.783, 11.88], [7.532, 4.037, 12.086], [4.828, 6.581, 9.512], [1.406, 8.917, 16.257], [5.844, 3.977, 9.221], [6.469, 10.265, 12.31], [9.041, 6.215, 12.351], [1.117, 7.121, 7.276], [5.532, 1.091, 11.975], [1.428, 1.684, 5.681], [7.371, 4.934, 5.434], [9.78, 4.975, 8.528], [1.622, 0.593, 14.295], [6.162, 5.963, 5.923], [6.855, 2.518, 6.286], [9.676, 9.382, 6.829], [8.59, 4.231, 7.702], [10.389, 1.69, 6.25], [5.52, 8.07, 9.45], [3.717, 4.89, 7.755], [0.492, 8.458, 6.584], [7.304, 9.299, 11.286], [9.088, 5.1, 9.998], [6.527, 2.466, 9.337], [9.822, 7.565, 11.944], [3.632, 9.457, 23.304], [3.44, 4.775, 18.02], [6.948, 2.968, 18.752], [2.571, 0.931, 17.384], [1.883, 3.056, 22.873], [1.884, 8.305, 22.871], [0.211, 4.976, 17.764], [7.135, 7.016, 23.24], [3.616, 0.544, 19.683], [3.632, 5.641, 21.773], [5.384, 8.304, 22.872], [0.175, 1.117, 19.512], [8.522, 8.606, 17.339], [3.454, 4.454, 15.842], [7.151, 5.906, 19.604], [0.137, 0.391, 21.772], [0.802, 10.282, 15.504], [5.281, 5.67, 17.471], [0.131, 4.206, 23.297], [5.382, 9.771, 21.484], [2.056, 1.799, 18.989], [6.926, 9.789, 17.913], [5.387, 7.155, 19.119], [8.954, 7.496, 15.778], [5.414, 1.854, 19.221], [7.053, 8.432, 19.45], [0.134, 7.017, 23.24], [3.635, 1.766, 23.246], [1.884, 4.52, 21.482], [5.52, 5.878, 15.352], [3.663, 9.758, 17.79], [8.886, 9.775, 21.48], [1.886, 1.794, 21.292], [8.887, 7.046, 21.286], [8.883, 3.054, 22.866], [0.134, 9.458, 23.297], [8.846, 1.845, 19.086], [7.131, 4.205, 23.293], [5.38, 1.792, 21.286], [7.135, 1.765, 23.237], [8.812, 7.389, 19.194], [1.646, 7.576, 19.272], [5.383, 7.043, 21.288], [8.722, 0.769, 17.342], [5.382, 3.055, 22.867], [8.883, 4.523, 21.478], [8.889, 1.795, 21.284], [0.133, 5.64, 21.771], [1.886, 7.042, 21.288], [7.134, 0.389, 21.771], [6.847, 10.384, 15.734], [3.634, 4.208, 23.299], [0.469, 7.652, 15.943], [7.133, 5.64, 21.771], [3.634, 0.39, 21.777], [10.59, 5.895, 19.585], [3.893, 3.094, 18.986], [7.196, 0.56, 19.604], [1.948, 6.175, 17.795], [9.386, 3.587, 18.317], [1.886, 9.769, 21.48], [8.885, 8.307, 22.868], [5.323, 0.562, 17.722], [3.633, 7.015, 23.243], [0.134, 1.766, 23.243], [5.381, 4.522, 21.477], [10.387, 8.44, 19.59], [7.134, 9.456, 23.297], [8.95, 6.078, 17.422], [3.795, 5.799, 19.672], [8.685, 1.582, 14.431], [7.188, 6.865, 15.236], [0.44, 9.835, 11.799], [8.994, 9.21, 14.686], [8.553, 10.76, 15.506], [4.272, 6.773, 14.231], [7.61, 4.657, 18.196], [3.02, 8.782, 15.994], [0.45, 8.15, 12.876], [2.001, 3.952, 14.883], [4.007, 6.372, 12.213], [3.601, 8.324, 19.282], [3.726, 8.671, 14.138], [5.415, 8.494, 17.517], [10.217, 3.911, 11.976], [0.557, 4.689, 15.623], [2.992, 10.436, 13.951], [1.568, 9.105, 17.878], [1.55, 4.412, 11.23], [-0.001, 2.041, 11.666], [1.649, 3.588, 18.044], [4.933, 4.701, 12.103]]}, "run_times": ["melt and quench of 2 cells with the learned potential PET-MAD, 64 runs (164 atoms): 1,999 to 5,488 s each on 4 vCPUs (AMD EPYC, Intel Xeon).", "r²SCAN relaxation, 128 runs (164 atoms): 104 to 896 s each on 16 vCPUs (AMD EPYC, Intel Xeon).", "HSE06 single point, 4 runs (164 atoms): 408 to 715 s each on 16 vCPUs (AMD EPYC, Intel Xeon)."]}